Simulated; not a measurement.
{"formula": "Ag2InBS4", "space_group": "I-4", "property": "spin–orbit splittings at the band edges", "method": {"name": "r²SCAN with spin–orbit coupling", "program": "dft", "known_error": "In our tests on 11 semiconductors with no atom heavier than tellurium, r²SCAN's split-off energies were typically 5% under the measured ones (in Carrier and Wei, arXiv:cond-mat/0403409), while its gaps are usually too narrow, and its spin splittings have had only one test against measurement (Sakano et al., arXiv:1205.3005)."}, "notes": ["The bands, and so the gap, were made self-consistent with spin–orbit coupling, with no atom moved.", "Coordinates of k are in the reciprocal axes of the conventional cell.", "The remaining notes are on the crystal's structure and ground state.", "r²SCAN puts Cu's and Ag's filled d levels too high, so such a compound's gap is typically 0.6 to 1.1 eV too narrow, and can close."], "structure": {"cell": {"a": 5.658, "c": 10.107}, "sites": [["Ag", "2a", 0, 0, 0], ["Ag", "2c", 0, 0.5, 0.25], ["In", "2b", 0, 0, 0.5], ["B", "2d", 0, 0.5, 0.75], ["S", "8g", 0.1992, 0.2955, 0.6437]], "relaxed_in": "r²SCAN", "starting_structure": "a calculated one, made by putting other elements into a structure from the Materials Project or the Crystallography Open Database and relaxing it with the learned potential PET-OMat"}, "values": {"r²SCAN_gap_without_the_coupling_eV": 1.46, "r²SCAN_gap_with_the_coupling_eV": 1.45, "valence_top_at": "near k = (0.56, 0.02, 0)", "conduction_bottom_at": "Γ", "valence_spin_splitting_meV": 23, "conduction_spin_splitting_meV": 0, "conduction_spin_splitting_coefficient_α_eV_Å": "under 0.05"}, "ground_state": {"method": "r²SCAN", "program": "dft", "energy_above_hull_meV_per_atom": 23, "magnetic_order": "none"}, "notes_on_the_results": {"notes": ["Without the coupling, neither edge is a threefold level that lies clear of the other bands, so no split-off energy is given.", "Spins at the valence edge: the band's two branches lie 23 meV apart. The edge is a valley away from the k-points at which time reversal makes them meet, so it has no linear coefficient. Of such points the band comes nearest to the edge at the zone-boundary point k = (0.5, 0, 0.5), 166 meV lower, near which its branches part by 2αk, with α of 0.14 eV Å roughly along [3 1 1], 0.10 roughly along [3 −1 −3], and next to nothing at right angles to both.", "Spins at the conduction edge: the band's two branches lie within 1 meV of each other. Near Γ they have no splitting that is linear in k, or one with a coefficient under 0.05 eV Å."]}, "run_times": {"this_property": ["r²SCAN+SOC single point with band energies (8 atoms, 4×4×4 k-mesh, with a search for the band edges over many further k-points): 1.8 min on 16 vCPUs (AMD EPYC)."]}}